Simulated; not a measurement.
{"formula": "Sr2SnGe3", "space_group": "Pnma", "property": "Mössbauer parameters", "of": {"nucleus": "119Sn"}, "method": {"name": "r²SCAN", "program": "dft", "known_error": "In our tests its isomer shifts missed 27 measured ones by 0.12 mm/s on average, and its splittings were typically a quarter off, and too large for tin(II)."}, "notes": ["The parameters are for atoms at rest. Velocities are for the γ ray of 23.87 keV. The splitting has the sign of eQVzz, for the excited level's tabulated quadrupole moment Q of −132 mb (Stone, IAEA, INDC(NDS)-0833, 2021).", "The isomer shift is against CaSnO₃ or SnO₂, from the density at the nucleus by a straight line that is fitted to the measured shifts of 27 sites. How well it ranks similar crystals hasn't been tested.", "Spin–orbit coupling is left out, which can move the gradients at and beside Sn. In our tests it moved some heavy elements' by next to nothing, and Bi's in Bi₂Se₃ by over half.", "Where the asymmetry is near 1, the signs and Vzz's axis say little."], "structure": {"cell": {"a": 7.184, "b": 4.74, "c": 19.232}, "sites": [["Sr", "4c", 0.1634, 0.25, 0.084], ["Sr", "4c", 0.1904, 0.25, 0.2964], ["Sn", "4c", 0.4565, 0.25, 0.9338], ["Ge", "4c", 0.1336, 0.25, 0.6935], ["Ge", "4c", 0.2305, 0.25, 0.4653], ["Ge", "4c", 0.486, 0.25, 0.6876]], "relaxed_in": "r²SCAN", "starting_structure": "a calculated one from the Alexandria database"}, "values": {"sites": {"Sn": {"isomer_shift_mm_per_s": 2.14, "quadrupole_splitting_mm_per_s": 0.26, "Vzz_1e21_V_per_m2": -2.75, "asymmetry": 0.91, "Vzz_axis": "along a"}}}, "ground_state": {"method": "r²SCAN", "program": "dft", "energy_above_hull_meV_per_atom": 65, "magnetic_order": "none"}, "notes_on_the_results": {"notes": ["By Löwdin's projections, Sn's valence shell holds 1.34 s and 2.42 p electrons, of which the p orbital along the axis of Vzz holds 0.83 electrons, and the two across it 0.80 each on average. These counts move charge from anions to cations, so they compare only between sites with like neighbours, and to about 0.03 electron. In our tests an imbalance of under 0.2 electron followed the gradient poorly. In a few test crystals an s electron was worth about +3.6 mm/s of shift, and a p electron −0.4."]}, "run_times": {"this_property": ["r²SCAN single point with electric field gradients, 2 runs (24 atoms): 45 s (140 k-points) and 61 s (280 k-points) on 16 vCPUs (Intel Xeon).", "r²SCAN single point (24 atoms, 140 k-points): 58 s on 16 vCPUs (Intel Xeon).", "Together these used 44 vCPU-minutes."]}}